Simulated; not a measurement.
{"film": "amorphous In–Ga–Zn oxide (In:Ga:Zn = 4:2:3)", "defect": "one added F", "series": "Added F atoms in amorphous In–Ga–Zn oxide (In:Ga:Zn = 4:2:3), from site to site", "method": "Plane-wave PAW DFT in our DFT code, at the one k-point (¼, ¼, ¼) and at the film's own fixed lattice. r²SCAN found the structures, with the middle of a smooth cutoff at 330 eV in the searches and then at 540 eV. HSE06, DD-PBE0 and HISS are single points at those structures, at 510 eV. DD-PBE0 has 1/ε∞ = 0.267 of exact exchange, by the film's calculated ε∞, and HISS is a double range-separated hybrid. An even number of electrons was relaxed without spin, and then tested for a lower magnetic state in r²SCAN, but not in the hybrids. \"HSE06, relaxed\" is no single point, but has each structure converged again in HSE06. At each charge DFT relaxed starting structures about the site. Where a first round of those gave a form of the wanted sort, with an even number of electrons, a learned potential proposed more. The lowest form of that sort was taken, which needn't be the lowest in the cell. Where hops were searched, it then settled, step by step, into any lower minimum that it reaches with its charge kept, either over less than 0.2 eV or, if that minimum is no hop away, by a way no higher than its lowest hop. The film wasn't annealed about it. Only the ion F⁻ was searched, between the film's atoms or in the place of an O that it pushes out. The first starts lay within about 3.5 Å of the chosen O, and were followed wherever they relaxed to. A formation energy has the Fermi level at the same method's conduction edge, counts F from ½F₂ at rest, and has Kumagai and Oba's correction for a charge's images. The edges are from a 2×2×2 mesh through Γ. Electrons that spread over more than a quarter of the atoms are the band's, and give no value. Atoms' charges and spins, lengths and harmonic wavenumbers are r²SCAN's, the last with all but the defect's own atoms held. A free energy adds the ideal gases, those atoms' modes and an O₂'s spin states, less the chosen O's three modes for each O of the film that those atoms include or replace, and no other change in the film's vibrations or edges. To see whether the glass itself had relaxed, each of r²SCAN's forms was undone and relaxed, which can miss a gain. A form one hop away wasn't, and may include one. It's the end of a hop that was recorded, and others may end lower. In, Ga and Zn count as bonded to O, F or N within 2.65, 2.35 and 2.5 Å, and to Cl within 0.35 more. Two anions are bonded within 2.1 Å, or 2.3 with Cl. A metal's count of O leaves out an added O₂. Its bond to O is broken or made if it passes that length by 0.15 Å on both sides. Coordinates are in Å from the middle of the defect's anions, or from the O that has most of a lone hole, as are a form's distances to the chosen site and to other forms. The film's change leaves out any atom that is added or taken out, with its bonds.", "film's_making": "The film is modelled by 6 cubic, periodic and stoichiometric cells of 168 atoms, with no surface and no hydrogen of their own. A learned potential cooled each from a melt, at 10 K/ps from 1,900 to 700 K, at no pressure. 2 more of this film's cells were dropped for beginning to crystallise. r²SCAN relaxed the cells to zero pressure, though a cube keeps a shear stress of about 1 GPa, and aged them: it put a vacancy (neutral, and +2) or a proton at each O, or a hydride beside each metal atom, relaxed, undid that and relaxed again, and kept any form that was over 0.04 eV lower with no O–O or metal–metal bond. A wider search can still find lower ones. A sputtered or ALD film isn't made so, and its structure may differ.", "known_errors": "At 30 sites of ten such defects in three compositions, r²SCAN's search was repeated with up to twice the starts and other random shakes. Of their 55 forms, 51 kept their energy within 0.05 eV. The other four differed by 0.3 to 0.5 eV (20 to 35% of r²SCAN's mean gap), two each way, so a search can miss a lower form. In cells four times as large, relaxed again in r²SCAN at the lower cutoff and with no new search, 55 formation energies moved by 0.13 eV, and 39 levels by 0.12 (root mean squares; both about 9% of that gap). Those of charged added O, of two holes and of two trapped electrons moved by up to 0.5. At the same structures, 16 r²SCAN levels differed in VASP by 0.04 eV, and 47 formation energies by 0.08 (root mean squares; 3 and 6% of that gap).", "lab_check": "No energy or level of this defect in an amorphous film was compared with a measurement, so those and their trends with composition are unchecked. In crystals, the enthalpies of making ZnF₂ and GaF₃ from their metals' oxides and F₂, with O₂ given off, were compared with measured ones, at 298 K and with r²SCAN's harmonic modes. HSE06's were 2.5% off (0.05 eV for each F; a root mean square), within our bar of 0.2 eV, r²SCAN's and DD-PBE0's 3%, and HISS's 6%. HSE06's gap of amorphous InGaZnO₄ is 21% under measured ones, and DD-PBE0's and HISS's are 8 to 9% over.", "cell": {"atoms": "In32 Ga16 Zn24 O96", "side_Å": 12.96, "film's_density_g/cm³": 6.04}, "site": "cell 4, site 127, an O that was chosen at random, apart from its cell's others", "cell's_gap_eV": {"r²SCAN": 1.03, "HSE06": 2.09, "DD-PBE0": 2.94, "HISS": 3.02, "HSE06, relaxed": 2.14}, "calculated_static_permittivity_in_the_correction": 13.1, "charges": [{"charge": "−1", "starting_structures": "45", "it_is": "a fluoride ion", "its_anions": [{"atom": "F", "its_metals_(and_how_many_O_each_has)": "Zn at 2.01 Å (4 O), In at 2.35 Å (6 O), Zn at 2.46 Å (4 O)", "Bader_charge_e": -0.81}], "from_the_chosen_site_Å": 3.63, "film's_change": {"furthest_move": "O by 0.44 Å"}, "atoms_within_3.5_Å_xyz": "F 0.00 0.00 0.00; Zn -1.31 1.36 -0.69; In -1.47 -0.84 1.64; Zn 0.72 -2.32 -0.35; O 0.46 -0.43 2.44; O -2.58 -0.08 -0.04; O 2.37 1.29 -0.38; O 0.86 -1.58 -2.15; In 2.40 0.07 1.50; O -0.76 2.60 0.89; O -0.56 -2.68 1.00; O 2.48 -1.60 0.24; O -0.85 1.09 -2.69; In 2.64 -0.33 -1.75; In 1.27 2.99 0.32; In -0.08 1.64 2.89", "its_own_atoms'_wavenumbers_cm⁻¹": [346, 265, 199], "formation_energy_eV": {"r²SCAN": -2.62, "HSE06": -2.5, "DD-PBE0": -2.9, "HISS": -3.07, "HSE06, relaxed": -2.54}, "of_which_the_images'_correction_in_r²SCAN_eV": 0.1, "to_add_for_a_free_energy_eV": {"against": "1 bar of F₂", "100 °C": 0.32, "250 °C": 0.44}}], "note_on_the_runs": "A run of rough relaxations has up to four, with the time of all and the steps of the longest.", "run_times": ["rough r²SCAN relaxations of a search, in our DFT code, 13 runs (168 to 169 atoms): 109 to 1,308 s each on 4 vCPUs (AMD EPYC, Intel Xeon).", "relaxations with a learned potential, and not DFT (169 atoms): 6 s on one shared H100.", "r²SCAN relaxation and single point, in our DFT code (169 atoms): 374 s on 8 vCPUs (Intel Xeon).", "single points in HSE06, DD-PBE0, HISS, with the search for lower states, in our DFT code (169 atoms): 65 s on one H100.", "HSE06 relaxation and single point, in our DFT code (169 atoms): 23 s on one H100.", "r²SCAN force constants by finite differences, in our DFT code, 2 runs (168 to 169 atoms): 205 to 418 s each on 8 vCPUs (AMD EPYC, Intel Xeon).", "the molecule F₂ in each method, with its modes, in our DFT code (2 atoms): 270 s on 8 vCPUs (AMD EPYC).", "rough r²SCAN relaxations of a search, in our DFT code (168 atoms): 78 s on 8 vCPUs (AMD EPYC).", "r²SCAN relaxation and single point, in our DFT code (168 atoms): 13 s on one H200.", "single points in HSE06, DD-PBE0, HISS, with the search for lower states, in our DFT code (168 atoms): 37 s on one H200.", "HSE06 relaxation and single point, in our DFT code (168 atoms): 28 s on one H200.", "single points in r²SCAN, HSE06, DD-PBE0, HISS, with the search for lower states, in our DFT code (168 atoms): 120 s on one H200.", "single points in HSE06, with the search for lower states, in our DFT code (168 atoms): 39 s on one H200."]}